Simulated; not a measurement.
{"subject": "Diffusion of one Mg adatom on V(110)", "series": ["Adatoms on V(110), in which the adatom changes", "Mg adatoms on metals' bcc (110) faces, in which the substrate's metal changes"], "substrate": "The cell has V₆₄ and one adatom, in 10.25 × 10.25 Å at 109°, and is 21.7 Å high. It was cut from the bcc crystal (a = 2.959 Å in PBEsol), with close-packed rows along x, and its lowest 32 atoms are held. The clean slab was relaxed in each semilocal method, also from one random shake, which found nothing lower by over 0.02 eV. No other reconstruction was tried, whatever the real face does.", "method": {"PBEsol": "Plane-wave PAW in the DFT code, with a cutoff of 420 eV (the middle of a smooth one), 3 × 3 k-points centred on Γ, Gaussian smearing of 0.15 eV extrapolated to zero, and a dipole correction. Sites and saddles were run without spin, unless a test of each found a lower magnetic state. Each site and saddle is converged to 0.03 eV/Å on DFT's own forces, and each saddle's DFT curvature along its path is negative or nearly zero, unless a doubt says otherwise. Forces had an SCF tolerance of 1e-6 eV an atom, which is looser than the default. Each energy had the default, and the program's search for lower electronic states. In a magnetic slab that search keeps the order of the slab's moments.", "r²SCAN+rVV10": "Converged in the same way at its own lattice constant (+0.6%), with a cutoff of 450 eV. Its points began at PBEsol's, and it had no search of its own for other sites or paths.", "RPBE": "Converged in the same way at its own lattice constant (+2.1%), with a cutoff of 420 eV. Its points began at PBEsol's, and it had no search of its own for other sites or paths.", "search": "The learned potential PET-OMat-S v1.0.0 and then PET-MAD-S v1.6.0, corrected to this case's 28 PBEsol points, proposed the structures. From 6 unlike places it found 1 site and traced 2 paths between sites, and 6 exchanges with one surface atom, of which DFT followed the lowest if it came within about 0.6 eV of the hops. Every energy here is DFT's, but which sites a saddle joins, and the stability of each point in other directions, rest on that corrected potential. An exchange that DFT didn't follow can still end far below the adatom's lowest site.", "left_out": "The energies have no zero-point or thermal part, and no spin–orbit coupling. The cell is neutral, and the surface has no defects but those named."}, "known_errors": ["Against 87 measured barriers on flat faces, mostly of metals, r²SCAN+rVV10's median error is 26% (0.08 eV), more often too high than too low, which misses our mark of 20%. Between cases that share an adatom or a substrate and differ by over 0.1 eV, it has the right order in 169 of 186 pairs, with a mean error of 47% of the mean difference. The measurements have errors too, and those of different laboratories sometimes differ severalfold. On the 67 that all three have, the median errors are 25% in r²SCAN+rVV10, 26% in PBEsol and 19% in RPBE.", "Against 26 measured adsorption energies of metal atoms, nearly all on metals, r²SCAN+rVV10's median error is 26% (0.53 eV; always guessing the measured median gives 15%), and it binds too strongly in 21. That misses our mark of 10%.", "A harder search from other starts, begun on another potential, was made for 24 random cases of this sort. It changed none of 31 barriers by over 0.03 eV, and 2 more had a value in only one of the searches. Rearranged structures are only met by chance, and it met one over 0.1 eV below the usual search's lowest in 1 of those cases. In one its lowest site was 1.6 eV (20%) higher.", "In 15 random cases on flat metals, two more layers with a finer k-mesh and more vacuum changed barriers by a mean of 0.01 eV (2% of their mean size) and at most 0.03 eV, and adsorption energies by a mean of 0.04 eV (1% or less of their mean size) and at most 0.14 eV. In 1 case the larger cell gave no barrier. In one more the two cells' lowest sites were unlike structures, 2.8 eV apart.", "In 11 random cases on flat metals, a wider cell changed barriers by a mean of 0.01 eV (3% of their mean size) and at most 0.07 eV, and adsorption energies by a mean of 0.04 eV (1% of their mean size) and at most 0.11 eV. In one more the two cells' lowest sites were unlike structures, 1.1 eV apart."], "meanings": "An adsorption energy is from the clean slab and the free atom, and is negative where the atom binds. A barrier for hopping is the highest saddle on the lowest route that was found from the adatom's lowest site to a copy of it, less that site's energy. A structure counts as rearranged, and not as a site, if an atom of the slab has left its place, or if the adatom lies over 2 Å below where it would touch the slab from above (by covalent radii).", "doubts": ["Some of these results are doubtful; see the notes after them."], "energies_eV": {"barrier for hopping, in the easiest direction": {"PBEsol": 0.01, "r²SCAN+rVV10": 0.032, "RPBE": 0.016}, "adsorption energy": {"PBEsol": -2.149, "r²SCAN+rVV10": -2.271, "RPBE": -1.695}}, "agreement_between_methods": ["The barrier for hopping spans 0.022 eV among these 3 methods, or 114% of their mean size.", "The adsorption energy spans 0.576 eV among these 3 methods, or 28% of their mean size.", "They agree on the sign of each energy that more than one of them gives."], "rates_per_second": {"about": "At 25, 100, 250 and 400 °C, for crossing one copy of that saddle from the site that its barrier counts from, by transition-state theory with no tunnelling or recrossing. Every method takes PBEsol's prefactors, which treat the adatom alone, on a held slab, as a quantum harmonic oscillator. The prefactors haven't been checked against measurements, and an error of 0.1 eV in a barrier changes a rate 49-fold at 25 °C and 5.6-fold at 400 °C.", "hopping, in the easiest direction": {"prefactor": "1.5e12, 1.5e12, 1.5e12, 1.5e12 (from vibrations of 1.4, 2.7 and 7.2 THz at the site, and 2.5 and 7.4 THz across the saddle)", "note": "The barrier is under 3 kT from 25 °C in PBEsol, r²SCAN+rVV10 and RPBE. The motion is then no longer by separate hops, and the rate is only a scale.", "PBEsol": "9.9e11, 1.1e12, 1.2e12, 1.2e12", "r²SCAN+rVV10": "4.2e11, 5.4e11, 7.2e11, 8.4e11", "RPBE": "7.9e11, 8.9e11, 1.0e12, 1.1e12", "fastest_over_slowest": "2.4, 2, 1.6, 1.5"}}, "routes_in_PBEsol": {"barrier for hopping, in the easiest direction": "Routes of this height span the whole plane. On the corrected potential one of them has 1 move, of 2.6 Å, and advances by (-0.8, 2.4) Å."}, "sites_and_saddles_in_PBEsol": {"lowest site": {"place": "a long bridge (the lattice's own site)", "nearest_neighbours_A": "1 V at 2.74, 1 V at 2.75, 1 V at 2.99, 1 V at 3.12", "height_over_the_clean_slab's_outermost_atom_A": 2.27, "most_displaced_atom_of_the_slab": "V, by 0.06 Å", "adatom's_Bader_charge_e": 0.88, "adatom's_Hirshfeld_moment_muB": 0.0, "change_in_the_work_function_eV": -0.86, "atoms_around_the_adatom_A": "Mg 0.00 0.00 0.00; V -0.96 -1.14 -2.30; V 0.77 1.31 -2.30; V 1.61 -1.12 -2.26; V -1.77 1.27 -2.24; V -0.09 -3.50 -2.23; V 3.30 1.28 -2.23"}, "saddle of the hop": {"energy_over_the_lowest_site_eV": 0.01, "place": "a short bridge", "nearest_neighbours_A": "2 V at 2.69", "height_over_the_clean_slab's_outermost_atom_A": 2.26, "most_displaced_atom_of_the_slab": "V, by 0.10 Å", "adatom's_Bader_charge_e": 0.87, "adatom's_Hirshfeld_moment_muB": 0.0, "change_in_the_work_function_eV": -0.86, "adatom's_rough_share_of_the_motion_along_the_path": 0.98, "atoms_around_the_adatom_A": "Mg 0.00 0.00 0.00; V -1.34 0.05 -2.34; V 1.34 -0.03 -2.34; V -0.39 -2.35 -2.19; V 0.39 2.37 -2.19; V 2.13 -2.42 -2.22; V -2.13 2.44 -2.22"}}, "clean_surface": {"work_function_eV": {"PBEsol": 4.88, "r²SCAN+rVV10": 4.93, "RPBE": 4.61}, "top_layer's_d_band_centre_from_the_Fermi_level_eV": {"PBEsol": {"V": 0.76}}, "largest_Hirshfeld_moment_of_an_atom_muB": {"PBEsol": 0.0, "r²SCAN+rVV10": 1.69, "RPBE": 0.61}}, "free_atom": {"moment_muB": {"PBEsol": 0.0, "r²SCAN+rVV10": 0.0, "RPBE": 0.0}}, "notes_on_the_results": {"doubts": ["For the lowest site, the program warned in RPBE that it couldn't confirm the electronic state as the lowest.", "The clean slab is magnetic in r²SCAN+rVV10 (up to 1.69 μB on an atom) and RPBE (up to 0.61 μB on an atom), but not in PBEsol. That magnetism may be an error of the functional, which its values then carry."]}, "run_times": ["r²SCAN+rVV10 relaxation of a bulk metal in the DFT code (1 atoms): 10 s on 8 vCPUs (AMD EPYC).", "r²SCAN+rVV10 relaxation of a clean slab (64 atoms): 3,314 s on 16 vCPUs (AMD EPYC).", "PBEsol relaxation of a bulk metal in the DFT code (1 atoms): 11 s on 8 vCPUs (AMD EPYC).", "PBEsol relaxation of a clean slab, 2 runs (64 atoms): 143 to 254 s each on 16 vCPUs (AMD EPYC).", "search for sites and paths on the learned potential PET-OMat-S v1.0.0 (65 atoms): 205 s on 8 vCPUs (AMD EPYC).", "PBEsol single points that steer the search in the DFT code, 4 runs (65 atoms): 9 to 14 s each on one H100.", "search for sites and paths on the learned potential PET-MAD-S v1.6.0, corrected to the DFT points so far, 5 runs (65 atoms): 88 to 258 s each on 8 vCPUs (AMD EPYC, Intel Xeon).", "PBEsol points that settle a minimum, and its search for lower states, in the DFT code, 2 runs (65 atoms): 36 to 67 s each on one H100.", "PBEsol points that settle a saddle, and its search for lower states, in the DFT code, 3 runs (65 atoms): 37 to 70 s each on one H100.", "PBEsol single point of a clean slab, with the search for lower states, in the DFT code (64 atoms): 211 s on 16 vCPUs (AMD EPYC).", "PBEsol states of a free atom in the DFT code (1 atoms): 6 s on 8 vCPUs (AMD EPYC).", "PBEsol single points for the adatom's vibrations in the DFT code, 2 runs (65 atoms): 19 to 25 s each on one H100.", "r²SCAN+rVV10 single point of a clean slab, with the search for lower states, in the DFT code (64 atoms): 367 s on 16 vCPUs (AMD EPYC).", "r²SCAN+rVV10 states of a free atom in the DFT code (1 atoms): 36 s on 8 vCPUs (AMD EPYC).", "r²SCAN+rVV10 points that settle a minimum, and its search for lower states, in the DFT code (65 atoms): 42 s on one H100.", "r²SCAN+rVV10 points that settle a saddle, and its search for lower states, in the DFT code (65 atoms): 64 s on one H100.", "RPBE relaxation of a bulk metal in the DFT code (1 atoms): 10 s on 8 vCPUs (AMD EPYC).", "RPBE relaxation of a clean slab, 2 runs (64 atoms): 353 to 383 s each on 16 vCPUs (AMD EPYC).", "RPBE single point of a clean slab, with the search for lower states, in the DFT code (64 atoms): 347 s on 16 vCPUs (AMD EPYC).", "RPBE states of a free atom in the DFT code (1 atoms): 7 s on 8 vCPUs (AMD EPYC).", "RPBE points that settle a minimum, and its search for lower states, in the DFT code (65 atoms): 60 s on one H100.", "RPBE points that settle a saddle, and its search for lower states, in the DFT code (65 atoms): 67 s on one H100."]}